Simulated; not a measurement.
{"formula": "CaScPt2Ga2", "space_group": "P-3m1", "property": "relaxed structure and formation energy", "method": {"name": "r²SCAN", "program": "our DFT code", "known_error": "On alloys and other crystals with few anions or none in our tests, it missed measured formation enthalpies by 0.05 eV per atom and volumes by 1.5% on average. Its competing phases and elements may have used any of our builds. Put on one zero, their energies agreed within 0.13 meV per atom in nine of ten, but about one magnetic run in fifty ended in another state."}, "notes": ["A learned potential took the relaxation's first steps, and DFT finished it. No distortion of lower symmetry was looked for, except any that an order of spins or orbitals brings, so the crystal may be unstable against one.", "The values with spin–orbit coupling rest on a further run, with no atom moved. All the others leave it out. In our tests on six compounds, our DFT code and VASP differed by 0.01 eV per atom on average in the coupling's effect on the formation energy.", "The hull is built from a list of measured and predicted phases of these elements, in the same method. Most of those were relaxed by a learned potential and then loosely by DFT, which in a few left the potential's cell as it was.", "In our tests the cohesive energies of 22 transition metals missed by 0.4 eV per atom on average, and a compound carries its elements' errors in proportion.", "The states at the Fermi level are averaged over about 0.1 eV.", "The formation energy is relative to fcc Ca, hcp Sc (ferromagnetic in r²SCAN, unlike the real metal; the moments lower that metal by about 40 meV per Sc atom), fcc Pt and α-Ga.", "Our list of phases has no other structure of this formula, so none was compared."], "values": {"formation_energy_eV_per_atom": -1.052, "energy_above_hull_meV_per_atom": 19, "cohesive_energy_eV_per_atom": 4.91, "band_gap_eV": 0.0, "states_at_fermi_level_per_eV_per_atom": 0.56, "unenhanced_sommerfeld_coefficient_mJ_per_K2_per_mol_of_atoms": 1.32, "density_g_per_cm3": 8.8, "volume_Å3_per_atom": 19.34, "magnetic_order": "none", "formation_energy_with_spin_orbit_eV_per_atom": -1.041, "band_gap_with_spin_orbit_eV": 0.0, "states_at_fermi_level_with_spin_orbit_per_eV_per_atom": 0.54, "dimensions_of_bonding": 3, "is_polar": false, "nearest_neighbours_Å": {"Pt–Ga": 2.52, "Sc–Pt": 2.89, "Ca–Ga": 3.24}, "neighbours": {"Ca": "6 Ga at 3.24 Å, 6 Pt at 3.28 Å and 2 Sc at 3.51 Å", "Sc": "6 Pt at 2.89 Å, 6 Ga at 2.92 Å and 2 Ca at 3.51 Å", "Pt": "4 Ga (3 at 2.52 and 1 at 2.89 Å), 3 Sc at 2.89 Å and 3 Ca at 3.28 Å", "Ga": "4 Pt (3 at 2.52 and 1 at 2.89 Å), 3 Sc at 2.92 Å and 3 Ca at 3.24 Å"}, "shortest_distances_of_other_pairs_Å": {"Pt–Pt": 3.79, "Ga–Ga": 3.87}, "lowest_mixture_of_other_formulas": [{"formula": "CaPtGa", "space_group": "Pnma", "share_of_atoms": 0.5, "formation_energy_eV_per_atom": -0.989, "structure_is_from": "the Materials Project"}, {"formula": "ScPtGa", "space_group": "Pnma", "share_of_atoms": 0.5, "formation_energy_eV_per_atom": -1.152, "structure_is_from": "the Materials Project"}], "energy_above_that_mixture_meV_per_atom": 19}, "structure": {"cell": {"a": 4.371, "c": 7.013}, "sites": [["Ca", "1a", 0, 0, 0], ["Sc", "1b", 0, 0, 0.5], ["Pt", "2d", "1/3", "2/3", 0.2981], ["Ga", "2d", "1/3", "2/3", 0.7096]], "relaxed_in": "r²SCAN", "before_relaxation": {"source": "a calculated one from the Alexandria database", "space_group": "P-3m1", "cell": {"a": 4.422, "c": 6.948}, "sites": [["Ca", "1a", 0, 0, 0], ["Sc", "1b", 0, 0, 0.5], ["Pt", "2d", "1/3", "2/3", 0.2954], ["Ga", "2d", "1/3", "2/3", 0.7111]]}}, "notes_on_the_results": {"notes": ["No lower state came from starting with parallel or opposed spins."]}, "run_times": {"relaxation_and_ground_state": ["The learned potential PET-MAD, first guess at the structure, which DFT may not use (6 atoms): 14 s on 4 vCPUs (AMD EPYC).", "Our DFT code, r²SCAN single point, 9 runs: from 7 s (6 atoms, 384 k-points, light settings) to 20 s (12 atoms, 192 k-points, spin-polarised, light settings) on 4 vCPUs (AMD EPYC), summing to 1.8 min.", "Our DFT code, r²SCAN single point, 2 runs (12 atoms, spin-polarised, light settings): 13 s (160 k-points) and 17 s (256 k-points) on 16 vCPUs (AMD EPYC).", "Our DFT code, r²SCAN relaxation (6 atoms, 450 k-points, 6 steps): 22 s on 4 vCPUs (AMD EPYC).", "Our DFT code, r²SCAN relaxation (6 atoms, 847 k-points, 5 steps): 10 s on 16 vCPUs (AMD EPYC).", "Our DFT code, r²SCAN single point with band energies (6 atoms, 450 k-points, bands at 254 k-points): 22 s on 4 vCPUs (AMD EPYC).", "Our DFT code, r²SCAN single point with density of states (6 atoms, 196 k-points, 1,568-point k-mesh for the density of states): 13 s on 4 vCPUs (AMD EPYC).", "Our DFT code, r²SCAN+SOC single point with density of states (6 atoms, 196 k-points, 1,568-point k-mesh for the density of states): 20 s on 16 vCPUs (AMD EPYC).", "Together these used 28 vCPU-minutes."]}}